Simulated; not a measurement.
{"material": "amorphous Si₆₄Sr₃₆ oxide", "family": "silicate glasses and oxynitrides", "design": {"base": "Si", "second": "Sr", "second_percent": 36, "third": null, "third_percent": 0, "fourth": null, "fourth_percent": 0, "nitrogen": 0}, "nominal_atomic_percent": {"O": 62.12, "Si": 24.24, "Sr": 13.64}, "method": "One cell of this glass, which learned potentials quenched from the melt and DFT then relaxed. One cell's values scatter about the glass's. Springs kept the hot anions from pairing. So fast a quench leaves more disorder than a real glass has, and the composition may really crystallise or unmix. VASP then calculated the cells in r²SCAN+rVV10 at one k-point, without spin. A cell counts as relaxed if no force is over 0.15 eV/Å. A learned potential proposes how the ions follow a strain or a field, and directions in which it slides are pinned. That can leave one cell's modulus a fifth too high. The moduli are Voigt's averages, an upper bound. Neighbours are counted within 1.32 times the cation's usual distance to its three nearest anions, and their means are over the cations. The mean bond length averages each kind of bond's median. The formation energy is from the elements' crystals and molecules, whose runs had their own cutoff and k-meshes, with no correction. The electrons' responses are plain r²SCAN's. The spectrum is of independent electrons on a finer mesh, with the empty bands raised by HSE06's shift. Tauc's line is fitted where α is 30,000 to 200,000 per cm, and no gap is given where it ends well below the cells' lowest transitions. The index is at 633 nm, from ε∞ in a finite field, with that spectrum's dispersion.", "check_against_measurements": {"summary": "Against measurements on dense films and bulk glasses of oxides and oxynitrides, this method's mean error, and its root-mean-square error in a change, were: density 1% low and 5% (45 cases); Young's modulus 18% low and 21% (29 cases); index 1% high and 3% (34 cases); dielectric constant κ 3% low and 37% (76 cases); Tauc gap 13% low and 23% (31 cases, and 1 with no value). Over amorphous materials of all sorts, they were 1% high and 2% for 50 bond lengths, and 1% high and 13% for 53 coordination numbers. No formation energy or thermal conductivity was compared.", "properties": {"density": {"bar": "met", "least_change_taken_as_resolved": "12%"}, "Young's modulus": {"bar": "missed, with an error in a change of 21% (23% among films), against a bar of 11% and 64% for predicting no change", "least_change_taken_as_resolved": "26%"}, "refractive index": {"bar": "missed, with an error in a change of 4.1% among films, against a bar of 3.5% and 19% for predicting no change", "least_change_taken_as_resolved": "7%"}, "dielectric constant κ": {"bar": "missed, with an error in a change of 37% (45% among films), against a bar of 15% and 90% for predicting no change", "least_change_taken_as_resolved": "57%"}, "Tauc gap": {"bar": "missed, with an error in a change of 23%, against a bar of 9% and 39% for predicting no change", "least_change_taken_as_resolved": "26%"}, "mean bond length": {"bar": "missed, with an error in a change of 2.7% among films, against a bar of 2% and 22% for predicting no change", "least_change_taken_as_resolved": "4%"}, "mean coordination number": {"bar": "missed, with an error in a change of 13% (15% among films), against a bar of 10% and 69% for predicting no change", "least_change_taken_as_resolved": "17%"}}}, "atoms_in_the_cell": {"O": 62, "Si": 24, "Sr": 14}, "density_g_per_cm3": 3.396, "youngs_modulus_gpa": 67.824, "mean_coordination": 5.263, "mean_bond_length_angstrom": 2.161, "formation_energy_ev_per_atom": -3.148, "static_dielectric_constant": 8.237, "refractive_index": 1.62, "tauc_gap_ev": 6.168, "bulk_modulus_gpa": 54.188, "shear_modulus_gpa": 26.26, "electronic_dielectric_constant": 2.585, "hse06_gap_between_levels_at_gamma_ev": 5.489, "failures": [], "structure_from_the_learned_potential": {"cubic_cell_side_angstrom": 11.279, "positions_angstrom": {"O": [[4.908, 4.981, 2.255], [8.719, 4.381, 7.65], [1.932, 9.776, 5.737], [8.6, 5.602, 5.317], [9.676, 9.273, 2.132], [3.391, 3.797, 6.612], [5.03, 9.989, 10.896], [4.873, 9.853, 3.911], [9.032, 5.624, 10.512], [9.479, 9.019, 8.908], [2.892, 6.685, 2.325], [11.247, 0.035, 6.967], [1.344, 1.645, 2.269], [0.207, 3.892, 0.226], [10.549, 1.386, 4.673], [0.759, 9.241, 9.951], [6.363, 5.145, 6.601], [4.223, 8.77, 6.899], [4.094, 2.32, 8.698], [8.95, 8.801, 6.322], [4.092, 6.859, 11.273], [4.121, 0.208, 1.677], [6.625, 3.229, 1.728], [1.226, 9.642, 3.262], [6.311, 7.788, 10.223], [6.423, 7.679, 4.538], [11.196, 3.897, 2.922], [2.649, 10.988, 10.803], [1.972, 1.754, 7.197], [6.23, 5.317, 0.027], [2.407, 4.07, 2.228], [4.364, 2.439, 4.409], [7.819, 2.364, 10.71], [4.481, 3.344, 0.11], [1.881, 3.776, 8.937], [10.121, 10.671, 10.906], [8.03, 6.937, 7.722], [0.674, 5.314, 6.242], [10.565, 10.123, 4.838], [10.329, 5.968, 1.553], [3.548, 5.02, 4.417], [6.74, 10.147, 8.964], [1.794, 3.006, 4.551], [5.28, 7.855, 2.144], [8.153, 7.376, 1.291], [7.612, 9.698, 0.181], [5.012, 5.787, 9.029], [0.327, 7.748, 5.059], [7.21, 9.428, 2.782], [6.999, 1.695, 7.735], [6.192, 0.174, 5.808], [0.901, 0.64, 9.301], [1.934, 7.573, 7.133], [3.096, 9.003, 1.124], [2.539, 10.082, 8.288], [7.536, 2.352, 5.048], [10.28, 7.891, 11.118], [10.691, 7.16, 7.579], [10.659, 2.364, 7.96], [8.193, 1.143, 1.851], [9.111, 3.591, 1.484], [8.747, 0.343, 6.364]], "Si": [[0.7, 9.328, 4.73], [8.208, 9.017, 1.533], [5.515, 4.153, 0.938], [3.912, 7.615, 1.387], [0.537, 1.296, 7.824], [3.8, 10.431, 0.565], [1.315, 3.06, 2.984], [7.931, 5.505, 6.826], [0.579, 6.85, 6.473], [2.673, 9.039, 7.015], [10.548, 4.302, 1.432], [3.408, 5.19, 2.797], [2.837, 2.974, 7.962], [9.305, 6.634, 0.372], [10.225, 0.217, 5.692], [9.285, 7.994, 7.633], [6.455, 9.393, 10.342], [1.671, 10.525, 9.589], [10.394, 9.274, 10.236], [7.338, 1.261, 6.214], [3.303, 3.448, 5.026], [7.979, 2.495, 1.014], [5.427, 6.437, 10.393], [5.843, 8.697, 3.441]], "Sr": [[2.966, 0.153, 3.807], [6.219, 0.759, 3.272], [8.962, 7.718, 4.216], [10.738, 4.559, 9.104], [10.206, 3.622, 5.643], [4.92, 0.272, 8.004], [2.312, 2.56, 11.102], [8.729, 0.65, 9.197], [6.577, 9.149, 6.536], [0.687, 8.045, 1.613], [4.214, 6.18, 6.895], [10.426, 0.339, 2.29], [6.565, 4.394, 4.276], [6.449, 3.683, 9.012]]}}, "structure_relaxed_by_dft": {"cubic_cell_side_angstrom": 11.225, "positions_angstrom": {"O": [[4.879, 4.983, 2.238], [8.683, 4.348, 7.636], [1.926, 9.733, 5.715], [8.588, 5.573, 5.301], [9.646, 9.206, 2.108], [3.383, 3.791, 6.601], [4.995, 10.003, 10.755], [4.843, 9.775, 3.919], [8.944, 5.539, 10.496], [9.47, 9.002, 8.828], [2.875, 6.692, 2.324], [11.164, 0.003, 6.947], [1.336, 1.631, 2.254], [0.188, 3.858, 0.254], [10.513, 1.367, 4.646], [0.762, 9.191, 9.997], [6.344, 5.096, 6.561], [4.233, 8.781, 6.895], [4.074, 2.314, 8.683], [8.938, 8.728, 6.246], [4.028, 6.818, 11.197], [4.162, 0.22, 1.677], [6.591, 3.218, 1.73], [1.253, 9.573, 3.223], [6.251, 7.756, 10.154], [6.371, 7.567, 4.498], [11.142, 3.893, 2.955], [2.626, 11.0, 10.775], [1.97, 1.721, 7.167], [6.19, 5.307, 0.017], [2.389, 4.062, 2.225], [4.385, 2.474, 4.376], [7.814, 2.366, 10.667], [4.468, 3.315, 0.102], [1.832, 3.743, 8.901], [10.045, 10.625, 10.882], [7.994, 6.905, 7.695], [0.714, 5.252, 6.198], [10.525, 10.054, 4.786], [10.262, 5.952, 1.573], [3.519, 5.027, 4.411], [6.769, 10.088, 8.882], [1.806, 2.966, 4.544], [5.279, 7.849, 2.074], [8.073, 7.325, 1.317], [7.541, 9.648, 0.196], [4.954, 5.742, 8.958], [0.348, 7.686, 5.033], [7.196, 9.382, 2.816], [6.977, 1.691, 7.715], [6.102, 0.23, 5.776], [0.846, 0.633, 9.274], [1.95, 7.535, 7.104], [3.093, 8.995, 1.089], [2.501, 10.034, 8.278], [7.531, 2.377, 5.035], [10.165, 7.833, 11.042], [10.656, 7.091, 7.544], [10.58, 2.342, 7.896], [8.143, 1.114, 1.851], [9.058, 3.567, 1.553], [8.665, 0.297, 6.286]], "Si": [[0.716, 9.262, 4.69], [8.158, 8.973, 1.537], [5.487, 4.14, 0.933], [3.89, 7.599, 1.358], [0.523, 1.278, 7.781], [3.804, 10.418, 0.545], [1.309, 3.042, 2.985], [7.904, 5.47, 6.805], [0.607, 6.788, 6.444], [2.672, 9.01, 6.999], [10.488, 4.288, 1.464], [3.383, 5.193, 2.789], [2.819, 2.961, 7.936], [9.215, 6.581, 0.385], [10.164, 0.187, 5.653], [9.259, 7.947, 7.58], [6.426, 9.356, 10.26], [1.647, 10.487, 9.584], [10.323, 9.23, 10.197], [7.285, 1.276, 6.183], [3.304, 3.45, 5.017], [7.943, 2.479, 1.03], [5.368, 6.404, 10.32], [5.815, 8.628, 3.421]], "Sr": [[2.95, 0.151, 3.779], [6.177, 0.781, 3.257], [8.956, 7.628, 4.151], [10.673, 4.522, 9.087], [10.152, 3.59, 5.617], [4.897, 0.257, 8.03], [2.295, 2.563, 11.059], [8.727, 0.679, 9.138], [6.58, 9.167, 6.437], [0.691, 8.033, 1.532], [4.247, 6.196, 6.802], [10.377, 0.329, 2.275], [6.562, 4.399, 4.229], [6.409, 3.668, 8.974]]}}, "run_times": ["melt and quench on the learned potential PET-MAD-S 1.6 (with VASP's single points, to correct its pressure), 6 runs (98 to 100 atoms): 4,868 to 7,046 s each on 4 vCPUs (AMD EPYC, Intel Xeon).", "r²SCAN+rVV10 relaxation in VASP, 6 runs (98 to 100 atoms): 543 to 2,410 s each on 16 vCPUs (AMD EPYC).", "r²SCAN response to a field in VASP, 4 runs (98 to 100 atoms): 897 to 1,980 s each on 16 vCPUs (AMD EPYC, Intel Xeon).", "r²SCAN+rVV10 force constants in VASP, 4 runs (98 to 100 atoms): 424 to 610 s each on 16 vCPUs (AMD EPYC, Intel Xeon).", "r²SCAN+rVV10 elastic constants in VASP, 6 runs (98 to 100 atoms): 930 to 1,606 s each on 16 vCPUs (AMD EPYC, Intel Xeon).", "HSE06 levels in VASP, 4 runs (98 to 100 atoms): 177 to 322 s each on 16 vCPUs (AMD EPYC).", "r²SCAN optical spectrum in VASP, 4 runs (98 to 100 atoms): 414 to 1,134 s each on 16 vCPUs (AMD EPYC, Intel Xeon)."]}